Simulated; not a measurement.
{"formula": "Ba4CaSe5", "space_group": "R-3m", "property": "electric field gradients and quadrupole couplings", "method": {"name": "r²SCAN+rVV10", "program": "dft", "known_error": "In our tests on 74 crystals, 83 quadrupole couplings of various elements lay typically 10% from the measured ones, and within 25% four times in five, though small ones can be far off."}, "notes": ["The gradients are for atoms at rest. Vzz is the tensor's principal value of largest size. A coupling is the size of eQVzz/h, for the isotope's tabulated quadrupole moment Q (Stone, IAEA, INDC(NDS)-0833, 2021). A site's number counts its element's sites in the structure's order.", "The remaining notes are on the crystal's structure and ground state.", "The gap in r²SCAN+rVV10 is typically 20 to 30% too narrow, by our tests."], "structure": {"cell": {"a": 4.571, "c": 56.197}, "sites": [["Ba", "6c", 0, 0, 0.2013], ["Ba", "6c", 0, 0, 0.396], ["Ca", "3a", 0, 0, 0], ["Se", "3b", 0, 0, 0.5], ["Se", "6c", 0, 0, 0.0974], ["Se", "6c", 0, 0, 0.3053]], "relaxed_in": "r²SCAN+rVV10", "starting_structure": "a calculated one from the Alexandria database"}, "values": {"sites": {"Ba1": {"Vzz_1e21_V_per_m2": -1.82, "asymmetry": 0.0, "Vzz_axis": "along c", "isotope": "137Ba", "quadrupole_coupling_size_MHz": 10.4, "highest_NQR_line_MHz": 5.21}, "Ba2": {"Vzz_1e21_V_per_m2": -1.27, "asymmetry": 0.0, "Vzz_axis": "along c", "isotope": "137Ba", "quadrupole_coupling_size_MHz": 7.23, "highest_NQR_line_MHz": 3.61}, "Ca": {"Vzz_1e21_V_per_m2": 0.97, "asymmetry": 0.0, "isotope": "43Ca", "quadrupole_coupling_size_MHz": 0.953, "highest_NQR_line_MHz": 0.204}, "Se1": {"Vzz_1e21_V_per_m2": 0.97, "asymmetry": 0.0}, "Se2": {"Vzz_1e21_V_per_m2": 0.93, "asymmetry": 0.0}, "Se3": {"Vzz_1e21_V_per_m2": -2.53, "asymmetry": 0.0}}}, "ground_state": {"method": "r²SCAN+rVV10", "program": "dft", "energy_above_hull_meV_per_atom": 27, "magnetic_order": "none"}, "run_times": {"this_property": ["r²SCAN+rVV10 single point with electric field gradients (10 atoms, 128 k-points): 23 s on 4 vCPUs (AMD EPYC)."]}}